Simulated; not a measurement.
{"formula": "Sr2Ir5Ga4", "space_group": "Fmmm", "property": "orbital make-up of the electronic states", "method": {"name": "r²SCAN, with Löwdin's projections of the states", "program": "our DFT code", "known_error": "In our tests on 61 crystals, our DFT code and VASP agreed within 0.05 eV on a centre and 1 point on a share nine times in ten, but another choice of orbitals often changes a share by 10 to 60% of itself, and typically moves a centre by 0.1 eV, or by 0.3 for an early metal's d and 0.7 for a metal's p."}, "notes": ["Our DFT code projects the states on free atoms' orbitals, made orthogonal by Löwdin's method, and our own script averages over energy, so counts and shares are approximate.", "A shell's centre is the mean energy of the middle 80% of its filled states, over all its element's atoms, and its marks are the means around their 10% and 90% points. Its count includes its share of the bonds, so a formally empty shell has one too.", "Energies are from the Fermi level, and states are counted down to −12 eV, or −17 for Ga 4s and Ga 4p. A shell may have gaps between its marks, so its centre is a mean and needn't be a level. Weight in a distant band can pull a mark far out, and the centre too.", "Densities of states are of both spins, and are converged to about 5%, except beside narrow peaks and in dips. Those at the Fermi level are averaged over about 0.1 eV, so beside a steep edge they take in its tail.", "The rest of the states lies in shells that aren't named, such as most elements' outer s, or in no orbital, as between the atoms. Most metals' empty p shells aren't projected on, so their neighbours' counts and shares take in part of that weight.", "The empty d shell of Sr is projected on for the shares, and not for the counts.", "The d shell of Sr is wide enough to take in part of the neighbours' states, so its weight at the Fermi level can be too high.", "These states are calculated without spin–orbit coupling, which would split Ir 5d."], "structure": {"cell": {"a": 5.757, "b": 9.881, "c": 14.675}, "sites": [["Sr", "8i", 0, 0, 0.3729], ["Ir", "4a", 0, 0, 0], ["Ir", "8e", 0.25, 0.25, 0], ["Ir", "8f", 0.25, 0.25, 0.25], ["Ga", "16m", 0, 0.1594, 0.1302]], "relaxed_in": "r²SCAN", "starting_structure": "a calculated one from the Alexandria database"}, "values": {"filled_shells": {"Ir 5d": {"electrons_per_atom": 8.2, "centre_eV": -2.31, "lower_mark_eV": -4.6, "upper_mark_eV": -0.7}, "Ga 4s": {"electrons_per_atom": 1.2, "centre_eV": -6.97, "lower_mark_eV": -9.0, "upper_mark_eV": -2.6}, "Ga 4p": {"electrons_per_atom": 2.2, "centre_eV": -3.34, "lower_mark_eV": -6.4, "upper_mark_eV": -0.9}}, "states_at_the_fermi_level_per_eV_per_atom": 0.57, "mean_states_per_eV_per_atom_in_ranges_from_the_fermi_level": {"−1.5 to 0 eV": 0.94, "−0.3 to 0 eV": 0.49, "0 to 0.3 eV": 0.45, "0 to 1.5 eV": 0.34}, "shares_at_the_fermi_level_percent": {"Ir 5d": 58, "Ga 4p": 25, "Sr 4d": 7, "Ga 4s": 3, "the rest": 7}, "states_at_the_fermi_level_per_eV_per_atom_of_its_element": {"Sr 4d": 0.23, "Ir 5d": 0.73, "Ga 4s": 0.045, "Ga 4p": 0.39}}, "ground_state": {"method": "r²SCAN", "program": "our DFT code", "energy_above_hull_meV_per_atom": 62, "magnetic_order": "none"}, "notes_on_the_results": {"notes": ["Within 1.5 eV of the Fermi level the density of states, per eV and atom and averaged over about 0.1 eV, is highest (1.28) at the lower end of that range. Within 1.5 eV of the Fermi level it is lowest (0.21) at +0.80 eV."]}, "run_times": {"this_property": ["Our DFT code, r²SCAN single point with density of states, 2 runs (11 atoms, 8×8×8 k-mesh, 14×14×14 k-mesh for the density of states): 45 to 53 s each on 16 vCPUs (AMD EPYC).", "Of these, the runs added for the analysis of the shells (methods run: r²SCAN) used 14 vCPU-minutes.", "Of these, the runs added for the analysis of the Fermi level (methods run: r²SCAN) used 12 vCPU-minutes.", "A calculation may also rest on runs that weren't added for it."]}}